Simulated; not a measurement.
{"material": "amorphous Si₆₃Al₃₇ oxide", "family": "silicate glasses and oxynitrides", "design": {"base": "Si", "second": "Al", "second_percent": 37, "third": null, "third_percent": 0, "fourth": null, "fourth_percent": 0, "nitrogen": 0}, "nominal_atomic_percent": {"Al": 13.14, "O": 64.48, "Si": 22.38}, "method": "One cell of this glass, which learned potentials quenched from the melt and DFT then relaxed. One cell's values scatter about the glass's. Springs kept the hot anions from pairing. So fast a quench leaves more disorder than a real glass has, and the composition may really crystallise or unmix. VASP then calculated the cells in r²SCAN+rVV10 at one k-point, without spin. A cell counts as relaxed if no force is over 0.15 eV/Å. A learned potential proposes how the ions follow a strain or a field, and directions in which it slides are pinned. That can leave one cell's modulus a fifth too high. The moduli are Voigt's averages, an upper bound. Neighbours are counted within 1.32 times the cation's usual distance to its three nearest anions, and their means are over the cations. The mean bond length averages each kind of bond's median. The formation energy is from the elements' crystals and molecules, whose runs had their own cutoff and k-meshes, with no correction. The electrons' responses are plain r²SCAN's. The spectrum is of independent electrons on a finer mesh, with the empty bands raised by HSE06's shift. Tauc's line is fitted where α is 30,000 to 200,000 per cm, and no gap is given where it ends well below the cells' lowest transitions. The index is at 633 nm, from ε∞ in a finite field, with that spectrum's dispersion.", "check_against_measurements": {"summary": "Against measurements on dense films and bulk glasses of oxides and oxynitrides, this method's mean error, and its root-mean-square error in a change, were: density 1% low and 5% (45 cases); Young's modulus 18% low and 21% (29 cases); index 1% high and 3% (34 cases); dielectric constant κ 3% low and 37% (76 cases); Tauc gap 13% low and 23% (31 cases, and 1 with no value). Over amorphous materials of all sorts, they were 1% high and 2% for 50 bond lengths, and 1% high and 13% for 53 coordination numbers. No formation energy or thermal conductivity was compared.", "properties": {"density": {"bar": "met", "least_change_taken_as_resolved": "12%"}, "Young's modulus": {"bar": "missed, with an error in a change of 21% (23% among films), against a bar of 11% and 64% for predicting no change", "least_change_taken_as_resolved": "26%"}, "refractive index": {"bar": "missed, with an error in a change of 4.1% among films, against a bar of 3.5% and 19% for predicting no change", "least_change_taken_as_resolved": "7%"}, "dielectric constant κ": {"bar": "missed, with an error in a change of 37% (45% among films), against a bar of 15% and 90% for predicting no change", "least_change_taken_as_resolved": "57%"}, "Tauc gap": {"bar": "missed, with an error in a change of 23%, against a bar of 9% and 39% for predicting no change", "least_change_taken_as_resolved": "26%"}, "mean bond length": {"bar": "missed, with an error in a change of 2.7% among films, against a bar of 2% and 22% for predicting no change", "least_change_taken_as_resolved": "4%"}, "mean coordination number": {"bar": "missed, with an error in a change of 13% (15% among films), against a bar of 10% and 69% for predicting no change", "least_change_taken_as_resolved": "17%"}}}, "atoms_in_the_cell": {"Al": 12, "O": 62, "Si": 22}, "density_g_per_cm3": 2.429, "youngs_modulus_gpa": 84.856, "mean_coordination": 4.176, "mean_bond_length_angstrom": 1.69, "formation_energy_ev_per_atom": -2.981, "static_dielectric_constant": 4.755, "refractive_index": 1.519, "tauc_gap_ev": 6.427, "bulk_modulus_gpa": 50.029, "shear_modulus_gpa": 34.854, "electronic_dielectric_constant": 2.279, "hse06_gap_between_levels_at_gamma_ev": 5.63, "failures": [], "structure_from_the_learned_potential": {"cubic_cell_side_angstrom": 11.013, "positions_angstrom": {"Al": [[3.326, 1.807, 6.52], [5.327, 6.568, 6.213], [5.229, 3.846, 7.338], [0.545, 3.474, 6.917], [7.571, 7.031, 3.848], [2.232, 3.553, 2.061], [0.738, 9.297, 1.723], [10.661, 4.226, 1.459], [5.445, 8.969, 5.288], [0.608, 0.81, 7.467], [4.671, 9.885, 7.806], [2.064, 10.737, 9.861]], "O": [[0.747, 4.108, 5.335], [5.817, 8.907, 9.557], [0.834, 10.756, 6.146], [8.244, 7.886, 2.446], [2.102, 1.899, 1.906], [1.067, 3.846, 0.407], [5.391, 3.639, 3.638], [1.49, 8.046, 2.62], [9.916, 5.642, 0.844], [10.379, 7.219, 6.996], [4.891, 9.202, 3.678], [10.4, 2.047, 6.868], [6.781, 3.469, 8.066], [2.858, 4.158, 3.717], [6.459, 5.115, 6.294], [4.484, 8.84, 0.912], [4.284, 2.468, 8.04], [10.039, 2.737, 1.95], [3.413, 10.818, 6.904], [7.998, 3.739, 3.182], [8.761, 9.168, 6.018], [6.593, 5.905, 3.002], [0.099, 4.763, 7.974], [4.294, 5.818, 5.005], [5.096, 2.366, 10.597], [6.158, 3.985, 1.265], [1.369, 6.402, 0.135], [8.959, 6.747, 4.851], [6.447, 7.568, 5.131], [0.974, 10.653, 2.836], [10.465, 8.236, 0.803], [5.244, 4.918, 10.041], [6.302, 10.401, 1.948], [6.228, 10.149, 6.387], [3.98, 7.121, 9.968], [9.25, 1.723, 4.322], [2.462, 9.129, 4.918], [1.654, 6.497, 4.637], [0.843, 4.662, 2.72], [4.209, 3.326, 5.882], [3.012, 1.147, 9.938], [4.663, 8.262, 6.792], [10.328, 6.781, 9.514], [3.424, 4.346, 0.829], [7.333, 0.001, 10.696], [8.25, 0.723, 6.54], [8.605, 5.485, 7.898], [8.045, 8.511, 10.783], [4.537, 5.575, 7.681], [7.947, 9.832, 8.396], [1.762, 2.237, 7.277], [5.293, 0.246, 8.793], [8.964, 10.215, 1.539], [7.795, 1.472, 2.016], [8.505, 3.465, 6.09], [10.94, 8.458, 4.734], [1.675, 10.358, 0.572], [3.688, 10.948, 2.169], [3.359, 9.506, 9.417], [2.864, 1.011, 4.944], [2.703, 4.951, 9.394], [0.657, 10.989, 8.944]], "Si": [[7.816, 10.207, 6.816], [1.412, 8.073, 4.229], [9.736, 7.887, 5.655], [2.141, 0.329, 1.96], [10.765, 6.722, 0.031], [6.571, 4.36, 2.784], [7.588, 0.077, 1.291], [4.13, 5.735, 9.215], [2.075, 4.959, 10.856], [2.318, 10.623, 5.581], [5.024, 3.836, 0.185], [7.684, 4.409, 7.123], [1.422, 4.98, 4.227], [9.059, 1.96, 5.918], [10.132, 6.033, 8.062], [4.387, 8.634, 10.334], [4.285, 4.305, 4.575], [8.812, 2.376, 2.897], [4.457, 1.488, 9.362], [4.824, 9.815, 2.218], [7.284, 9.629, 9.838], [8.808, 8.63, 1.2]]}}, "structure_relaxed_by_dft": {"cubic_cell_side_angstrom": 10.974, "positions_angstrom": {"Al": [[3.323, 1.798, 6.493], [5.299, 6.538, 6.188], [5.222, 3.829, 7.304], [0.549, 3.459, 6.913], [7.547, 7.016, 3.849], [2.209, 3.547, 2.041], [0.743, 9.262, 1.728], [10.6, 4.204, 1.451], [5.417, 8.936, 5.282], [0.602, 0.801, 7.451], [4.632, 9.837, 7.794], [2.043, 10.687, 9.833]], "O": [[0.741, 4.069, 5.323], [5.795, 8.86, 9.526], [0.82, 10.715, 6.123], [8.228, 7.885, 2.47], [2.101, 1.896, 1.886], [1.053, 3.838, 0.404], [5.38, 3.624, 3.603], [1.527, 8.008, 2.597], [9.861, 5.625, 0.841], [10.377, 7.224, 6.967], [4.871, 9.152, 3.674], [10.366, 2.036, 6.863], [6.772, 3.456, 8.043], [2.838, 4.135, 3.694], [6.434, 5.092, 6.266], [4.459, 8.786, 0.918], [4.285, 2.45, 8.007], [10.011, 2.696, 1.928], [3.398, 10.786, 6.88], [7.995, 3.751, 3.169], [8.731, 9.141, 5.974], [6.563, 5.907, 2.992], [0.101, 4.757, 7.957], [4.275, 5.8, 4.967], [5.078, 2.344, 10.577], [6.161, 4.002, 1.238], [1.364, 6.39, 0.14], [8.937, 6.702, 4.842], [6.429, 7.54, 5.138], [0.972, 10.613, 2.847], [10.431, 8.212, 0.821], [5.214, 4.882, 9.968], [6.288, 10.337, 1.933], [6.2, 10.118, 6.364], [3.946, 7.082, 9.934], [9.223, 1.714, 4.309], [2.463, 9.086, 4.911], [1.641, 6.466, 4.636], [0.816, 4.647, 2.712], [4.202, 3.308, 5.852], [2.996, 1.132, 9.892], [4.638, 8.228, 6.785], [10.292, 6.791, 9.482], [3.413, 4.345, 0.817], [7.306, 0.015, 10.65], [8.211, 0.73, 6.52], [8.574, 5.506, 7.865], [8.021, 8.486, 10.755], [4.502, 5.55, 7.627], [7.927, 9.78, 8.36], [1.763, 2.22, 7.265], [5.283, 0.226, 8.772], [8.943, 10.204, 1.537], [7.732, 1.482, 2.026], [8.494, 3.469, 6.068], [10.898, 8.433, 4.674], [1.673, 10.314, 0.578], [3.688, 10.914, 2.165], [3.342, 9.465, 9.381], [2.852, 1.01, 4.914], [2.67, 4.918, 9.337], [0.631, 10.935, 8.924]], "Si": [[7.787, 10.17, 6.787], [1.419, 8.036, 4.206], [9.714, 7.864, 5.623], [2.137, 0.329, 1.964], [10.72, 6.707, 0.04], [6.562, 4.362, 2.762], [7.558, 0.089, 1.286], [4.094, 5.708, 9.159], [2.063, 4.947, 10.809], [2.305, 10.585, 5.556], [5.014, 3.826, 0.178], [7.669, 4.408, 7.102], [1.406, 4.951, 4.215], [9.034, 1.959, 5.903], [10.107, 6.041, 8.034], [4.366, 8.588, 10.304], [4.269, 4.285, 4.542], [8.783, 2.367, 2.886], [4.448, 1.474, 9.332], [4.808, 9.766, 2.215], [7.258, 9.597, 9.803], [8.782, 8.616, 1.211]]}}, "run_times": ["melt and quench on the learned potential PET-MAD-S 1.6 (with VASP's single points, to correct its pressure), 5 runs (96 to 104 atoms): 5,794 to 7,646 s each on 4 vCPUs (AMD EPYC).", "r²SCAN+rVV10 relaxation in VASP, 6 runs (96 to 104 atoms): 206 to 444 s each on 16 vCPUs (AMD EPYC, Intel Xeon).", "r²SCAN response to a field in VASP, 4 runs (96 to 104 atoms): 847 to 1,836 s each on 16 vCPUs (AMD EPYC, Intel Xeon).", "r²SCAN+rVV10 force constants in VASP, 4 runs (96 to 104 atoms): 423 to 668 s each on 16 vCPUs (AMD EPYC, Intel Xeon).", "r²SCAN+rVV10 elastic constants in VASP, 6 runs (96 to 104 atoms): 647 to 1,533 s each on 16 vCPUs (AMD EPYC, Intel Xeon).", "HSE06 levels in VASP, 4 runs (96 to 104 atoms): 106 to 157 s each on 16 vCPUs (AMD EPYC, Intel Xeon).", "r²SCAN optical spectrum in VASP, 4 runs (96 to 104 atoms): 312 to 807 s each on 16 vCPUs (AMD EPYC, Intel Xeon).", "r²SCAN response to a field in VASP (again, by damped steps, as the Born charges had missed their sum rule), 2 runs (96 to 101 atoms): 926 to 1,454 s each on 16 vCPUs (AMD EPYC, Intel Xeon).", "melt and quench on the learned potential PET-MAD-S 1.6 (101 atoms): 3,654 s on 4 vCPUs (Intel Xeon)."]}